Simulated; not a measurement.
{"property": "core-level binding energies and their shifts (XPS)", "surface": "hydroxylated anatase TiO₂(001), with 4.7 terminal OH per nm²", "species": "What this step leaves on the surface.", "step": "Co-reactant's ligand exchange, on hydroxylated anatase TiO₂(001), with 4.7 terminal OH per nm²: first Ti(NMe₂)₄ binds at O–H and loses NMe₂ as HNMe₂; and in this step H₂O replaces the grafted group's NMe₂ with OH, releasing HNMe₂", "equation": "O–Ti(NMe₂)₃* + H₂O → O–Ti(NMe₂)₂(OH)* + HNMe₂", "notation": "A star marks what is bound to the surface. The atoms before a grafted atom count the surface's hydrogens that its ligands have taken, and it may be bonded to more. NMe₂ is dimethylamido.", "molecules": ["Ti(NMe₂)₄, tetrakis(dimethylamido)titanium (TDMAT)", "H₂O, water", "HNMe₂, dimethylamine"], "structure_from": "r²SCAN+rVV10 in our DFT code relaxed it, after a search with a learned potential. Nothing here shows that the step occurs, and the product may have lower forms.", "series": ["Core levels after a step on several surfaces: first Ti(NMe₂)₄ binds at X–H and loses NMe₂ as HNMe₂; and in this step H₂O replaces the grafted group's NMe₂ with OH, releasing HNMe₂, changing the surface", "Core levels after a step on hydroxylated anatase TiO₂(001), with 4.7 terminal OH per nm²: first TiL₄ binds at O–H and loses L as HL; and in this step H₂O replaces the grafted group's L with OH, releasing HL, changing the ligand L", "Core levels after a step on hydroxylated anatase TiO₂(001), with 4.7 terminal OH per nm²: first a precursor of Ti binds at O–H and loses NMe₂ as HNMe₂; and in this step H₂O replaces the grafted group's NMe₂ with OH, releasing HNMe₂, changing the rest of the precursor", "Core levels after a step on hydroxylated anatase TiO₂(001), with 4.7 terminal OH per nm²: H₂O replaces one NMe₂ of grafted Ti(NMe₂)₄, changing the number of ligands lost to the surface before"], "slab": "The slab was cut from the bulk crystal, with 4 trilayers, of which the lowest 2 are held. Split water has opened every third row of its Ti–O–Ti bridges, at places that were sought with the learned potential PET-MAD and ranked in r²SCAN+rVV10. Its back has the same ending, which is held too. Here its cell has 79 O, 37 Ti, 24 H, 4 C and 2 N in all, on 1.28 nm², which makes 0.78 of the added species per nm². The spacing of the opened rows is this cell's, and the slab leaves out the real clean face's reconstruction. One OH in six gives no hydrogen bond.", "definition": "A binding energy is the energy that takes one electron out of that atom's core shell, with the other electrons relaxed and the nuclei held, as in the main line of an X-ray photoelectron spectrum (XPS). It counts from the clean face's vacuum level, with the substrate's own lines held where they are on the clean face, as spectra are aligned in practice. A measured spectrum counts from the sample's Fermi level, and so lies several eV lower, so it's the distances between the lines here, the substrate's included, that compare with one. A shift is this line less the other, so that a positive one is a higher binding energy. Its initial-state part is the change in the depth of the shell's Kohn–Sham level without a hole, and its final-state part is the rest, which is negative where the hole is better screened. Satellites, multiplets and vibrations are left out.", "method": "Plane-wave PAW DFT in VASP 6.6.1, in r²SCAN, HSE06 and PBEsol, all on that one structure, with a cutoff of 450 eV, real-space projectors, Gaussian smearing of 0.05 eV, a shifted 2×2 mesh, and the Coulomb kernel cut off across the vacuum. The PAW files are O, Ti_sv, H, C and N_GW. Each energy is the difference of two self-consistent total energies, with and without the hole (ΔSCF). The hole is spherical and has no spin, and the rest of the core is frozen. The runs have no spin. The electron leaves the slab. Our own classical correction turns the thin slab, with a hole in every cell, into a thick solid with one hole. It treats the hole as a charge in a layered dielectric (after Komsa and Pasquarello, Phys. Rev. Lett. 110, 095505, 2013), whose permittivity is the slab's own answer to a field in r²SCAN. With a hole the bands' fillings are held, with few or no empty bands, so VASP's warnings of too few bands and of their order are expected. The energy is minimised until a step gains under 3 meV, or for at most 16 steps (twice, if those still gain over 30), in PBEsol from the ground state's orbitals, and then in each other functional from the last one's. That aims at the state which grows out of the ground state, though where the hole pulls an empty level down, electrons can drift into it. HSE06 took one point of that mesh, plus r²SCAN's change from there to the whole mesh. Charges are Bader's, from critic2, and count the hole's own. They're only a rough guide to a shift, since a hole makes its atom's basin swell, and the border between two atoms of one element moves easily. So a species' gain of Bader electrons overstates what the hole draws from the slab, most of all where its atom is bonded to the surface. A bond here is a distance within about 0.4 Å of the sum of two covalent radii.", "scale": "The calculation gives only differences, so each functional is made to match one measured line of each element, which no shift depends on: Ti 2p3/2 at 453.8 eV from the Fermi level in titanium (as given by the X-Ray Data Booklet), with HSE06 made to match r²SCAN on TiCl4 gas instead; O 1s at 539.9 eV in H2O gas (as given by Ozaki et al., 2016); N 1s at 405.52 eV in NH3 gas (as given by Jana and Herbert, 2023); C 1s at 290.84 eV in CH4 gas (as given by Wang and Chong, 2025). ", "known_errors": "Our lab check was on OH, water and small molecules on oxides, half of them on TiO₂. r²SCAN missed 14 measured shifts between two lines of one element in one sample by 0.30 eV on average, or 11% of their mean size (HSE06 by 0.31 eV and PBEsol by 0.29 eV), and by 1.1 at most, and had the right sign in 14 of the 14 of 0.2 eV or more. It missed 4 distances between lines of unlike elements by 0.34 eV on average, or 0.16% (HSE06 by 0.26 eV and PBEsol by 0.53 eV), and by 0.5 at most. That met our own marks. It had no case like this one, with such a species on this sort of substrate, so these values' errors may be larger. A transition metal's own line in a compound is less sure: r²SCAN missed 6 measured shifts of Ti, Cr, Fe and Co between gases by 0.45 eV on average, or 18% (HSE06 by 0.30 eV). The scale of Ti is set in a metallic crystal, and carries over to other materials less well. On such scales r²SCAN's binding energies of gases were off from measurements by -0.1 to +0.1 eV for Sn, -1.2 to -0.3 eV for Ti, -1.1 to -0.3 eV for Cr, +0.3 to +0.4 eV for Fe and +0.2 to +0.9 eV for Co (at most 0.3%), and no other element was tested. A distance between such a line and another element's has that error too, and shifts between like compounds should be surer. On the molecules by which we chose the PAW files, r²SCAN's shifts differed on average from those of all-electron PySCF, whose whole core relaxes, by 0.09 eV for Ti (3%; 3 molecules; 0.10 eV in the final-state part alone), 0.03 eV for O (2%; 8 molecules; 0.05 eV in the final-state part alone), 0.04 eV for N (1%; 8 molecules; 0.02 eV in the final-state part alone) and 0.05 eV for C (1%; 10 molecules; 0.03 eV in the final-state part alone). In tests on a few insulators and semiconductors, a line moved by 0.03 eV on average and 0.16 at most with the holes twice as far apart, at the same coverage (21 holes, in PBEsol); by 0.03 eV on average and 0.10 at most with a thicker slab (9 holes, in PBEsol); by 0.01 eV on average and 0.08 at most with a finer k-mesh (15 holes, in PBEsol); by 0.03 eV on average and 0.13 at most with a cutoff of 600 eV and exact projectors (9 holes, in r²SCAN). Between our thin slabs of one compound, the distance of the substrate's own lines from each other varies by up to about 0.4 eV (0.7 in SrTiO₃). No shift of a surface species from a free molecule was checked against measurements, and such a one also has the error of the face's vacuum level. The lines are for this coverage, and include the field of the species in the other cells. In three PBEsol tests outside metals, a quarter of the coverage moved a line by 0.14 to 0.37 eV, or 14 to 27% of the species' change to the vacuum level. A line also depends on its structure: bonds 0.02 Å shorter moved one molecule's Hf 4f by 0.22 eV.", "substrate": {"about": "Its own lines are of a hole on one atom near the clean slab's middle, which is only 5 Å under its outermost atoms, moved by their initial-state shifts to the mean of that element's atoms there.", "binding_energy_eV": {"Ti 2p3/2": {"r²SCAN": 463.5, "HSE06": 463.84, "PBEsol": 463.03}, "O 1s": {"r²SCAN": 535.65, "HSE06": 535.76, "PBEsol": 535.69}}, "standard_deviation_of_those_atoms'_levels_in_r²SCAN_eV": {"Ti": 0.06, "O": 0.12}, "electronic_permittivity_in_the_slab's_middle_in_r²SCAN": 5.7, "change_of_the_vacuum_level_from_the_clean_face's_in_r²SCAN_eV": -0.73}, "lines": [{"line": "Ti 2p3/2", "atom": "Ti1", "which_is": "Ti in C4H13N2OTi, bonded to 2 N and O, and to 2 O of the surface", "atoms_like_it_with_itself": 1, "bond_lengths_ang": {"N": [1.88, 1.9], "O": [1.92], "surface O": [1.89, 2.26]}, "height_over_the_clean_face's_outermost_heavy_atom_ang": 1.5, "binding_energy_eV": {"r²SCAN": 461.74, "HSE06": 461.75, "PBEsol": 461.45}, "shifts": [{"from": "the substrate's own line", "eV": {"r²SCAN": -1.75, "HSE06": -2.09, "PBEsol": -1.58}, "initial-state_part_in_r²SCAN_eV": -2.04, "final-state_part_in_r²SCAN_eV": 0.29}, {"from": "free Ti(NMe2)4's Ti bonded to 4 N", "eV": {"r²SCAN": 1.17, "HSE06": 1.18, "PBEsol": 1.14}, "initial-state_part_in_r²SCAN_eV": 1.9, "final-state_part_in_r²SCAN_eV": -0.73}], "in_r²SCAN": {"bader_charge_without_and_with_the_hole_e": [2.15, 1.91], "species'_gain_of_bader_electrons_with_the_hole": 0.31, "correction_for_the_hole's_images_already_included_eV": 2.98}}, {"line": "O 1s", "atom": "O2", "which_is": "O in C4H13N2OTi, bonded to H and Ti", "atoms_like_it_with_itself": 1, "bond_lengths_ang": {"H": [0.96], "Ti": [1.92]}, "hydrogen_bonds": ["accepted from O, 1.52 Å from the H"], "height_over_the_clean_face's_outermost_heavy_atom_ang": 1.5, "binding_energy_eV": {"r²SCAN": 536.91, "HSE06": 536.89, "PBEsol": 536.92}, "shifts": [{"from": "the substrate's own line", "eV": {"r²SCAN": 1.26, "HSE06": 1.13, "PBEsol": 1.24}, "initial-state_part_in_r²SCAN_eV": -0.34, "final-state_part_in_r²SCAN_eV": 1.6}, {"from": "free H2O's O bonded to 2 H", "eV": {"r²SCAN": -2.99, "HSE06": -3.01, "PBEsol": -2.98}, "initial-state_part_in_r²SCAN_eV": 0.35, "final-state_part_in_r²SCAN_eV": -3.34}], "in_r²SCAN": {"bader_charge_without_and_with_the_hole_e": [-1.22, -0.82], "species'_gain_of_bader_electrons_with_the_hole": 0.18, "correction_for_the_hole's_images_already_included_eV": 2.89}}, {"line": "N 1s", "atom": "N3", "which_is": "N in C4H13N2OTi, bonded to 2 C and Ti", "atoms_like_it_with_itself": 2, "bond_lengths_ang": {"C": [1.44, 1.45], "Ti": [1.9]}, "height_over_the_clean_face's_outermost_heavy_atom_ang": 2.8, "binding_energy_eV": {"r²SCAN": 402.86, "HSE06": 402.92, "PBEsol": 403.06}, "shifts": [{"from": "free Ti(NMe2)4's N bonded to 2 C and Ti", "eV": {"r²SCAN": 0.03, "HSE06": 0.02, "PBEsol": 0.06}, "initial-state_part_in_r²SCAN_eV": 1.05, "final-state_part_in_r²SCAN_eV": -1.02}], "in_r²SCAN": {"bader_charge_without_and_with_the_hole_e": [-1.23, -1.19], "species'_gain_of_bader_electrons_with_the_hole": 0.19, "range_of_the_like_atoms'_initial-state_shifts_from_this_one_eV": [0.0, 0.23], "correction_for_the_hole's_images_already_included_eV": 3.01}}, {"line": "C 1s", "atom": "C4", "which_is": "C in C4H13N2OTi, bonded to 3 H and N", "atoms_like_it_with_itself": 4, "bond_lengths_ang": {"H": [1.09, 1.1, 1.1], "N": [1.44]}, "height_over_the_clean_face's_outermost_heavy_atom_ang": 4.1, "binding_energy_eV": {"r²SCAN": 290.8, "HSE06": 290.82, "PBEsol": 290.79}, "shifts": [{"from": "free Ti(NMe2)4's C bonded to 3 H and N (the mean of 8 such atoms, at 290.83 eV in r²SCAN, which lie from 290.77 to 290.88)", "eV": {"r²SCAN": -0.02, "HSE06": -0.03, "PBEsol": -0.01}, "initial-state_part_in_r²SCAN_eV": 0.77, "final-state_part_in_r²SCAN_eV": -0.79}], "in_r²SCAN": {"bader_charge_without_and_with_the_hole_e": [0.45, -0.73], "species'_gain_of_bader_electrons_with_the_hole": 0.15, "range_of_the_like_atoms'_initial-state_shifts_from_this_one_eV": [-0.14, 0.11], "correction_for_the_hole's_images_already_included_eV": 3.22}}, {"line": "O 1s", "atom": "O5", "which_is": "surface O bonded to H and Ti, and to Ti of the species", "atoms_like_it_with_itself": 1, "bond_lengths_ang": {"H": [0.98], "Ti": [1.85], "species Ti": [2.26]}, "hydrogen_bonds": ["donated to O, 2.03 Å from the H"], "height_over_the_clean_face's_outermost_heavy_atom_ang": -0.2, "binding_energy_eV": {"r²SCAN": 536.84, "HSE06": 536.9, "PBEsol": 536.77}, "shifts": [{"from": "the substrate's own line", "eV": {"r²SCAN": 1.18, "HSE06": 1.15, "PBEsol": 1.09}, "initial-state_part_in_r²SCAN_eV": 0.1, "final-state_part_in_r²SCAN_eV": 1.08}], "in_r²SCAN": {"bader_charge_without_and_with_the_hole_e": [-1.26, -0.84], "correction_for_the_hole's_images_already_included_eV": 2.62}}, {"line": "O 1s", "atom": "O6", "which_is": "surface O bonded to Ti, and to Ti of the species", "atoms_like_it_with_itself": 1, "bond_lengths_ang": {"Ti": [1.74], "species Ti": [1.89]}, "height_over_the_clean_face's_outermost_heavy_atom_ang": 0.0, "binding_energy_eV": {"r²SCAN": 535.31, "HSE06": 535.34, "PBEsol": 535.39}, "shifts": [{"from": "the substrate's own line", "eV": {"r²SCAN": -0.34, "HSE06": -0.42, "PBEsol": -0.29}, "initial-state_part_in_r²SCAN_eV": -0.59, "final-state_part_in_r²SCAN_eV": 0.25}], "in_r²SCAN": {"bader_charge_without_and_with_the_hole_e": [-1.09, -0.69], "correction_for_the_hole's_images_already_included_eV": 2.66}}], "agreement_of_the_functionals": {"shifts_whose_sign_they_agree_on": 6, "shifts_whose_sign_they_disagree_on": 0, "other_shifts_within_0.1_eV_of_zero_in_one_or_more": 2, "their_mean_span": "0.12 eV, or 11% of the shifts' mean size"}, "clean_face's_top_atoms'_binding_energies_in_r²SCAN_eV": ["O bonded to H and Ti, 0.1 Å deep: 536.17", "O bonded to H and Ti, 0.1 Å deep: 536.97", "Ti bonded to 5 O, 1.7 Å deep: 463.21", "O bonded to 2 Ti, 0.9 Å deep: 535.73", "O bonded to 3 Ti, 1.9 Å deep: 535.79", "O bonded to 3 Ti, 3.5 Å deep: 535.63"], "structure": {"about": "In Å, with z along the outward normal. The atoms with lines are numbered, and the rest of the species and the slab's nearest atoms follow.", "cell_ang": [[11.325, 0.0, 0.0], [0.0, 11.325, 0.0], [0.0, 0.0, 26.0]], "atoms": ["Ti1 0.00 0.00 0.00", "O2 1.50 -1.20 0.05", "N3 0.61 1.25 1.30", "C4 0.14 1.55 2.63", "O5 -0.65 -1.39 -1.65", "O6 -0.21 1.23 -1.42", "C -2.66 0.30 1.18", "N -1.55 -0.58 0.89", "C -1.78 -1.96 1.27", "H -3.58 -0.06 0.70", "H -2.85 0.35 2.26", "H -2.46 1.30 0.81", "H -1.97 -2.05 2.34", "H -0.91 -2.58 1.02", "H -2.65 -2.37 0.73", "C 1.68 2.13 0.88", "H -0.62 0.84 2.94", "H -0.28 2.57 2.68", "H 0.96 1.51 3.36", "H 2.08 1.84 -0.09", "H 1.33 3.17 0.81", "H 2.51 2.11 1.60", "H 2.02 -1.04 0.84", "H -1.63 -1.31 -1.57", "H 2.62 -1.40 -0.95", "Ti -0.23 2.13 -2.90", "Ti -0.24 -2.55 -3.04", "H -3.94 -0.42 -1.60", "O 3.86 1.10 -1.62", "O 3.45 -1.40 -1.56", "O -2.11 -2.52 -3.54", "O -3.66 -1.39 -1.65", "O -4.42 1.05 -1.63", "O 1.66 1.92 -3.41", "O -0.26 3.87 -2.38", "O -2.15 1.87 -3.38", "H 3.73 0.09 -1.59", "O -0.19 -4.19 -2.35", "H -5.37 1.05 -1.42", "O 1.62 -2.25 -3.42", "Ti 3.56 2.18 -3.00", "O 3.50 3.87 -2.34", "O -0.23 -2.11 -5.00", "O -0.24 1.69 -4.93"]}, "run_times": ["the ground state of a slab in VASP, in PBEsol and then r²SCAN, with its answer to a field (146 atoms): 1,846 s on 16 vCPUs (AMD EPYC).", "the ground state of a slab in VASP, in PBEsol and then r²SCAN and then HSE06 (146 atoms): 4,833 s on 16 vCPUs (AMD EPYC).", "a core hole of a slab in VASP, in PBEsol and then r²SCAN, 6 runs (146 atoms): 665 to 1,257 s each on 16 vCPUs (AMD EPYC, Intel Xeon).", "a core hole of a slab in VASP, in PBEsol and then r²SCAN and then HSE06, 6 runs (146 atoms): 2,196 to 3,942 s each on 16 vCPUs (AMD EPYC)."]}